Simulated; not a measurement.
{"formula": "Sr2GeSe2S2", "space_group": "Ama2", "property": "dielectric response", "method": {"name": "r²SCAN perturbation theory for the field, and r²SCAN+rVV10 finite displacements for the vibrations, at 0 K", "program": "dft", "known_error": "In our tests against measurements, in r²SCAN, electronic permittivities of main-group and closed-shell compounds were typically 4% too high (65 crystals), and static ones under 20 were 4% off (85, mostly measured at room temperature)."}, "notes": ["The indices and the reflectance, at normal incidence, hold well below the gap and above the vibrations, and the polarisability is by Clausius and Mossotti's relation. A single permittivity is a mean over directions, and the single index and the reflectance follow from the mean electronic permittivity. The principal indices are listed lowest first, and the birefringence is their spread.", "Tensors have x along a and y in the plane of a and b, and a Born tensor is that of the atom at its site's listed position, with a row for each direction of the field. An element's sites are numbered in the structure's order.", "The listed frequencies are harmonic, at Γ and transverse, with each degenerate set given once. Stability away from Γ wasn't calculated.", "The static permittivity is for a cell that keeps its shape, so it leaves out any part from a piezoelectric strain.", "The remaining notes are on the crystal's structure and ground state.", "The gap in r²SCAN+rVV10 is typically 20 to 30% too narrow, by our tests."], "structure": {"cell": {"a": 10.034, "b": 10.278, "c": 7.245}, "sites": [["Sr", "4a", 0, 0, 0], ["Sr", "4b", 0.25, 0.1815, 0.4553], ["Ge", "4b", 0.25, 0.2818, 0.9604], ["Se", "8c", 0.0583, 0.2917, 0.1479], ["S", "4b", 0.25, 0.0867, 0.8275], ["S", "4b", 0.25, 0.4295, 0.7341]], "relaxed_in": "r²SCAN+rVV10", "starting_structure": "a calculated one, made by putting other elements into a structure from the Materials Project or the Crystallography Open Database and relaxing it with the learned potential PET-OMat"}, "values": {"static_permittivity": 10.6, "electronic_permittivity": 5.16, "ionic_permittivity": 5.43, "refractive_index": 2.27, "principal_refractive_indices": [2.195, 2.309, 2.309], "birefringence": 0.114, "reflectance_below_the_gap": 0.151, "electronic_polarisability_Å3_per_formula_unit": 25.9, "static_permittivity_tensor": [[11.1, 0, 0], [0, 10.5, 0], [0, 0, 10.2]], "electronic_permittivity_tensor": [[5.33, 0, 0], [0, 4.82, 0], [0, 0, 5.33]], "born_charges_e": [{"site": "Sr1", "mean": 2.54, "tensor": [[2.67, 0.32, 0], [0.18, 2.64, 0], [0, 0, 2.31]]}, {"site": "Sr2", "mean": 2.53, "tensor": [[2.39, 0, 0], [0, 2.21, 0.2], [0, -0.13, 3.0]]}, {"site": "Ge", "mean": 2.7, "tensor": [[2.8, 0, 0], [0, 2.45, -0.06], [0, -0.12, 2.84]]}, {"site": "Se", "mean": -1.8, "tensor": [[-2.04, -0.01, 0.07], [0, -1.46, -0.2], [0.03, -0.16, -1.9]]}, {"site": "S1", "mean": -2.16, "tensor": [[-2.05, 0, 0], [0, -2.17, 0.06], [0, -0.01, -2.25]]}, {"site": "S2", "mean": -2.02, "tensor": [[-1.74, 0, 0], [0, -2.21, 0.29], [0, 0.27, -2.11]]}], "infrared_active_frequencies_cm-1": [55, 64, 72, 79, 82, 84, 91, 109, 110, 114, 121, 129, 133, 143, 145, 146, 151, 152, 187, 189, 190, 239, 247, 247, 267, 279, 279, 365, 366, 371, 373], "permittivity_that_each_adds": [0.67, 0.0, 0.08, 0.08, 0.65, 0.01, 0.51, 0.39, 0.55, 0.08, 0.11, 0.21, 0.03, 0.0, 0.15, 0.0, 0.08, 0.02, 0.09, 0.23, 0.08, 0.47, 0.02, 0.07, 0.38, 0.02, 0.17, 0.04, 0.05, 0.12, 0.07], "other_optical_frequencies_cm-1": [59, 67, 89, 110, 120, 193, 230, 300], "highest_polar_longitudinal_frequency_cm-1": 392}, "ground_state": {"method": "r²SCAN+rVV10", "program": "dft", "energy_above_hull_meV_per_atom": 0, "magnetic_order": "none"}, "notes_on_the_results": {"notes": ["Of the 5.43 that the ions add to the mean permittivity, 0.67 comes from the vibration at 55 cm⁻¹ (kinetic energy 48% Sr and 44% Se), 0.65 from that at 82 cm⁻¹ (63% Sr and 24% Se) and 0.55 from that at 110 cm⁻¹ (76% Sr, 13% S and 11% Ge). The polar vibrations' mean frequency, weighted by what each adds and taken over inverse squares, is 99 cm⁻¹.", "The lowest optical vibration's kinetic energy is 48% Sr and 44% Se, and the highest one's 73% S and 27% Ge."]}, "run_times": {"this_property": ["r²SCAN+rVV10 finite-difference Γ-point phonons with their ground state (14 atoms, 48 k-points): 2.4 min on 16 vCPUs (AMD EPYC).", "r²SCAN DFPT permittivity and Born charges with their ground state (14 atoms, 48 k-points, further k-points of its own for the field's response): 27 s on 16 vCPUs (AMD EPYC).", "Together these used 46 vCPU-minutes."]}}